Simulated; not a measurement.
{"formula": "Bi3CoO7", "space_group": "Ama2", "property": "infrared spectrum", "method": {"name": "r²SCAN+U (U = 2.3 eV on Co), from the harmonic vibrations at Γ and the Born charges", "program": "dft", "known_error": "In our tests of r²SCAN on 200 measured infrared and Raman lines of 41 crystals, half of the frequencies were within 1.6% and nine in ten within 7%, soft ones worst, but no intensity was compared with a measurement."}, "notes": ["By symmetry, the optical modes are 13A2, seen in Raman spectra alone; and 17A1 + 14B1 + 19B2, seen in both Raman and infrared spectra.", "Only a few kinds of bond are examined in naming a mode's motion, so it may also stretch others.", "The lines are at their harmonic, transverse frequencies. Stability away from Γ wasn't calculated. Intensities are areas, averaged over directions and for a mole of the formula as it's written. A relative one has the largest as 100, and is null where symmetry forbids the line. Brackets give the direction of the field that is absorbed. Only the main shares of the kinetic energy are given.", "r²SCAN can greatly overstate the polar distortion of a salt of Pb or Bi, and the frequencies and the static permittivity may then be well off.", "The values leave out spin–orbit coupling.", "The remaining notes are on the crystal's structure and ground state.", "In a compound of low-spin Fe, Co or Ni without moments, the gap in r²SCAN+U can be too wide as well as too narrow."], "caution": "Some of these results are doubtful; see the notes after them.", "structure": {"cell": {"a": 7.413, "b": 10.132, "c": 7.723}, "sites": [["Bi", "4a", 0, 0, 0], ["Bi", "4b", 0.25, 0.2004, 0.3363], ["Bi", "4b", 0.25, 0.2466, 0.7947], ["Co", "4a", 0, 0, 0.5805], ["O", "4b", 0.25, 0.067, 0.5838], ["O", "4b", 0.25, 0.1338, 0.0168], ["O", "4b", 0.25, 0.3429, 0.555], ["O", "8c", 0.028, 0.3734, 0.2616], ["O", "8c", 0.0433, 0.3724, 0.8919]], "relaxed_in": "r²SCAN+U (U = 2.3 eV on Co)", "starting_structure": "a calculated one from the Alexandria database"}, "values": {"infrared_active_lines": 50, "strongest_line_cm-1": 427, "its_intensity_km_per_mol": 651, "total_intensity_km_per_mol": 8921, "highest_polar_longitudinal_frequency_cm-1": 590, "lines": [{"frequency_cm-1": 58, "symmetry": "A2", "relative_intensity": null, "raman_active": true, "kinetic_energy": "Bi 98%"}, {"frequency_cm-1": 65, "symmetry": "B2 (∥ b)", "relative_intensity": 0, "raman_active": true, "kinetic_energy": "Bi 95%"}, {"frequency_cm-1": 67, "symmetry": "B1 (∥ a)", "relative_intensity": 1, "raman_active": true, "kinetic_energy": "Bi 91%"}, {"frequency_cm-1": 72, "symmetry": "A1 (∥ c)", "relative_intensity": 0, "raman_active": true, "kinetic_energy": "Bi 98%"}, {"frequency_cm-1": 84, "symmetry": "A2", "relative_intensity": null, "raman_active": true, "kinetic_energy": "Bi 94%"}, {"frequency_cm-1": 89, "symmetry": "B1 (∥ a)", "relative_intensity": 5, "raman_active": true, "kinetic_energy": "Bi 85%"}, {"frequency_cm-1": 90, "symmetry": "B2 (∥ b)", "relative_intensity": 3, "raman_active": true, "kinetic_energy": "Bi 82%, O 17%"}, {"frequency_cm-1": 93, "symmetry": "B2 (∥ b)", "relative_intensity": 10, "raman_active": true, "kinetic_energy": "Bi 87%"}, {"frequency_cm-1": 95, "symmetry": "A1 (∥ c)", "relative_intensity": 0, "raman_active": true, "kinetic_energy": "Bi 98%"}, {"frequency_cm-1": 115, "symmetry": "B1 (∥ a)", "relative_intensity": 52, "raman_active": true, "kinetic_energy": "Bi 50%, O 41%"}, {"frequency_cm-1": 130, "symmetry": "A1 (∥ c)", "relative_intensity": 1, "raman_active": true, "kinetic_energy": "Bi 91%"}, {"frequency_cm-1": 133, "symmetry": "B2 (∥ b)", "relative_intensity": 7, "raman_active": true, "kinetic_energy": "Bi 70%, O 29%"}, {"frequency_cm-1": 141, "symmetry": "B1 (∥ a)", "relative_intensity": 69, "raman_active": true, "kinetic_energy": "O 41%, Co 41%, Bi 18%"}, {"frequency_cm-1": 143, "symmetry": "B1 (∥ a)", "relative_intensity": 0, "raman_active": true, "kinetic_energy": "O 48%, Bi 45%"}, {"frequency_cm-1": 144, "symmetry": "B2 (∥ b)", "relative_intensity": 1, "raman_active": true, "kinetic_energy": "Bi 51%, O 36%"}, {"frequency_cm-1": 155, "symmetry": "A2", "relative_intensity": null, "raman_active": true, "kinetic_energy": "Bi 93%"}, {"frequency_cm-1": 170, "symmetry": "A1 (∥ c)", "relative_intensity": 8, "raman_active": true, "kinetic_energy": "Bi 91%"}, {"frequency_cm-1": 173, "symmetry": "B2 (∥ b)", "relative_intensity": 0, "raman_active": true, "kinetic_energy": "O 63%, Bi 34%"}, {"frequency_cm-1": 179, "symmetry": "A1 (∥ c)", "relative_intensity": 42, "raman_active": true, "kinetic_energy": "O 61%, Co 23%, Bi 16%"}, {"frequency_cm-1": 209, "symmetry": "B1 (∥ a)", "relative_intensity": 30, "raman_active": true, "kinetic_energy": "O 57%, Co 23%, Bi 20%"}, {"frequency_cm-1": 212, "symmetry": "B2 (∥ b)", "relative_intensity": 49, "raman_active": true, "kinetic_energy": "Bi 48%, Co 27%, O 26%"}, {"frequency_cm-1": 213, "symmetry": "A2", "relative_intensity": null, "raman_active": true, "kinetic_energy": "O 86%"}, {"frequency_cm-1": 227, "symmetry": "B1 (∥ a)", "relative_intensity": 65, "raman_active": true, "kinetic_energy": "O 74%, Co 20%"}, {"frequency_cm-1": 235, "symmetry": "B2 (∥ b)", "relative_intensity": 15, "raman_active": true, "kinetic_energy": "O 56%, Co 33%"}, {"frequency_cm-1": 245, "symmetry": "A1 (∥ c)", "relative_intensity": 0, "raman_active": true, "kinetic_energy": "O 94%"}, {"frequency_cm-1": 264, "symmetry": "B1 (∥ a)", "relative_intensity": 50, "raman_active": true, "kinetic_energy": "O 87%"}, {"frequency_cm-1": 265, "symmetry": "A1 (∥ c)", "relative_intensity": 43, "raman_active": true, "kinetic_energy": "O 91%"}, {"frequency_cm-1": 269, "symmetry": "B2 (∥ b)", "relative_intensity": 74, "raman_active": true, "kinetic_energy": "O 72%, Bi 26%"}, {"frequency_cm-1": 278, "symmetry": "A2", "relative_intensity": null, "raman_active": true, "kinetic_energy": "O 59%, Co 35%"}, {"frequency_cm-1": 282, "symmetry": "A2", "relative_intensity": null, "raman_active": true, "kinetic_energy": "O 98%"}, {"frequency_cm-1": 304, "symmetry": "B2 (∥ b)", "relative_intensity": 6, "raman_active": true, "kinetic_energy": "O 61%, Co 36%"}, {"frequency_cm-1": 326, "symmetry": "A1 (∥ c)", "relative_intensity": 0, "raman_active": true, "kinetic_energy": "O 78%, Co 18%"}, {"frequency_cm-1": 329, "symmetry": "A2", "relative_intensity": null, "raman_active": true, "kinetic_energy": "O 92%"}, {"frequency_cm-1": 345, "symmetry": "B1 (∥ a)", "relative_intensity": 0, "raman_active": true, "kinetic_energy": "O 83%, Co 16%"}, {"frequency_cm-1": 366, "symmetry": "B2 (∥ b)", "relative_intensity": 82, "raman_active": true, "kinetic_energy": "O 89%"}, {"frequency_cm-1": 378, "symmetry": "B2 (∥ b)", "relative_intensity": 11, "raman_active": true, "kinetic_energy": "O 96%"}, {"frequency_cm-1": 380, "symmetry": "A1 (∥ c)", "relative_intensity": 37, "raman_active": true, "kinetic_energy": "O 87%"}, {"frequency_cm-1": 389, "symmetry": "B1 (∥ a)", "relative_intensity": 88, "raman_active": true, "kinetic_energy": "O 75%, Co 24%"}, {"frequency_cm-1": 391, "symmetry": "A2", "relative_intensity": null, "raman_active": true, "kinetic_energy": "O 70%, Co 29%"}, {"frequency_cm-1": 395, "symmetry": "B1 (∥ a)", "relative_intensity": 48, "raman_active": true, "kinetic_energy": "O 87%"}, {"frequency_cm-1": 407, "symmetry": "A1 (∥ c)", "relative_intensity": 0, "raman_active": true, "kinetic_energy": "O 98%"}, {"frequency_cm-1": 410, "symmetry": "B2 (∥ b)", "relative_intensity": 2, "raman_active": true, "kinetic_energy": "O 81%, Co 17%"}, {"frequency_cm-1": 427, "symmetry": "A1 (∥ c)", "relative_intensity": 100, "raman_active": true, "kinetic_energy": "O 76%, Co 21%"}, {"frequency_cm-1": 431, "symmetry": "A2", "relative_intensity": null, "raman_active": true, "kinetic_energy": "O 94%"}, {"frequency_cm-1": 445, "symmetry": "B1 (∥ a)", "relative_intensity": 94, "raman_active": true, "kinetic_energy": "O 73%, Co 25%", "motion": "stretches Co–O"}, {"frequency_cm-1": 450, "symmetry": "B2 (∥ b)", "relative_intensity": 76, "raman_active": true, "kinetic_energy": "O 94%"}, {"frequency_cm-1": 451, "symmetry": "A1 (∥ c)", "relative_intensity": 61, "raman_active": true, "kinetic_energy": "O 99%"}, {"frequency_cm-1": 452, "symmetry": "A1 (∥ c)", "relative_intensity": 86, "raman_active": true, "kinetic_energy": "O 97%"}, {"frequency_cm-1": 459, "symmetry": "A2", "relative_intensity": null, "raman_active": true, "kinetic_energy": "O 94%", "motion": "stretches Co–O"}, {"frequency_cm-1": 472, "symmetry": "B2 (∥ b)", "relative_intensity": 38, "raman_active": true, "kinetic_energy": "O 79%, Co 19%"}, {"frequency_cm-1": 487, "symmetry": "B2 (∥ b)", "relative_intensity": 43, "raman_active": true, "kinetic_energy": "O 93%"}, {"frequency_cm-1": 494, "symmetry": "A2", "relative_intensity": null, "raman_active": true, "kinetic_energy": "O 95%"}, {"frequency_cm-1": 505, "symmetry": "A1 (∥ c)", "relative_intensity": 3, "raman_active": true, "kinetic_energy": "O 98%"}, {"frequency_cm-1": 510, "symmetry": "B2 (∥ b)", "relative_intensity": 11, "raman_active": true, "kinetic_energy": "O 95%"}, {"frequency_cm-1": 515, "symmetry": "B1 (∥ a)", "relative_intensity": 2, "raman_active": true, "kinetic_energy": "O 97%", "motion": "stretches Co–O"}, {"frequency_cm-1": 515, "symmetry": "B2 (∥ b)", "relative_intensity": 1, "raman_active": true, "kinetic_energy": "O 91%"}, {"frequency_cm-1": 518, "symmetry": "A1 (∥ c)", "relative_intensity": 11, "raman_active": true, "kinetic_energy": "O 93%"}, {"frequency_cm-1": 524, "symmetry": "A2", "relative_intensity": null, "raman_active": true, "kinetic_energy": "O 99%", "motion": "stretches Co–O"}, {"frequency_cm-1": 541, "symmetry": "B1 (∥ a)", "relative_intensity": 0, "raman_active": true, "kinetic_energy": "O 97%", "motion": "stretches Co–O"}, {"frequency_cm-1": 558, "symmetry": "A1 (∥ c)", "relative_intensity": 35, "raman_active": true, "kinetic_energy": "O 98%"}, {"frequency_cm-1": 560, "symmetry": "B2 (∥ b)", "relative_intensity": 1, "raman_active": true, "kinetic_energy": "O 96%"}, {"frequency_cm-1": 590, "symmetry": "A1 (∥ c)", "relative_intensity": 0, "raman_active": true, "kinetic_energy": "O 99%", "motion": "stretches Co–O"}, {"frequency_cm-1": 606, "symmetry": "A2", "relative_intensity": null, "raman_active": true, "kinetic_energy": "O 99%", "motion": "stretches Co–O"}]}, "ground_state": {"method": "r²SCAN+U", "program": "dft", "energy_above_hull_meV_per_atom": 86, "magnetic_order": "none"}, "notes_on_the_results": {"notes": ["The second strongest line, at 445 cm⁻¹, is 94% as strong as the strongest, so a small error could make them change places.", "The Born charges, as means over directions and each element's atoms, are 4.80 for Bi, 1.96 for Co and −2.34 for O. A line's dipole needn't follow from the mean Born charges, since their principal values run from 3.49 to 6.15 for Bi, from 0.86 to 2.79 for Co and from −3.42 to −0.72 for O.", "The remaining notes are on the crystal's structure and ground state.", "The crystal's relaxation moved far from the starting structure.", "The crystal's relaxation began in space group C222_1 with 22 atoms in the primitive cell, and didn't keep that symmetry."]}, "run_times": {"this_property": ["r²SCAN+U DFPT Γ-point phonons, permittivity and Born charges with their ground state (22 atoms, 144 k-points, further k-points of its own for the field's response): 11 min on 16 vCPUs (Intel Xeon)."]}}